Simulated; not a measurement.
{"formula": "CaTaRh", "space_group": "P4/nmm", "property": "plasma frequency and Fermi velocity", "method": {"name": "r²SCAN", "program": "The DFT code and BoltzTraP2 26.3.1", "known_error": "In our tests on 28 metals, its plasma frequencies missed the measured ones by 13% in the median and were mostly too high, most of all in the magnets Fe and FeSn, at 1.7 and 2.6 times the measured."}, "notes": ["BoltzTraP2 interpolated the bands from 360 irreducible k-points. The sums over the Fermi surface are at 300 K, without spin–orbit coupling. The plasma frequency is Drude's, unscreened. All electrons are taken to have one mean free path λ, which isn't calculated. Correlations that make electrons heavier are left out."], "values": {"plasma_frequency_eV": 4.03, "rms_fermi_velocity_1e5_m_per_s": 5.1, "resistivity_times_mean_free_path_1e-16_ohm_m2": 15.9, "lowest_plasma_frequency_eV": 1.71, "highest_plasma_frequency_eV": 4.79, "resistivity_times_mean_free_path_along_best_axis_1e-16_ohm_m2": 11.3, "resistivity_times_mean_free_path_along_worst_axis_1e-16_ohm_m2": 91.1}, "structure": {"origin_choice": 2, "cell": {"a": 4.466, "c": 7.008}, "sites": [["Ca", "2c", 0.25, 0.25, 0.3609], ["Ta", "2a", 0.75, 0.25, 0], ["Rh", "2c", 0.25, 0.25, 0.8255]], "relaxed_in": "r²SCAN", "starting_structure": "a calculated one from the Alexandria database"}, "ground_state": {"method": "r²SCAN", "program": "dft", "energy_above_hull_meV_per_atom": 70, "magnetic_order": "none"}, "notes_on_the_results": {"notes": ["The plasma frequency is 4.79 eV in the ab plane and 1.71 along c, with a root mean square of 4.03. On their own k-mesh, these sums have 0.56 states per eV and atom at the Fermi level.", "The resistivity times λ is 11.3 × 10⁻¹⁶ Ω m² in the ab plane and 91.1 along c, with a harmonic mean of 15.9."]}, "run_times": {"this_property": ["r²SCAN single point with band energies, 2 runs (6 atoms, 384 k-points): 14 s (bands at 65 k-points) and 14 s (bands at 147 k-points) on 4 vCPUs (AMD EPYC).", "r²SCAN single point with band energies, 3 runs (6 atoms, 384 k-points): from 10 s to 11 s (both of those: bands at 320 k-points) on 16 vCPUs (AMD EPYC), summing to 31 s.", "BoltzTraP2, band interpolation and Boltzmann transport, 3 runs (6 atoms, 4 bands): from 3 s (65 irreducible k-points) to 4 s (360 irreducible k-points) on 4 vCPUs (Intel Xeon), summing to 10 s.", "Together these used 11 vCPU-minutes."]}}